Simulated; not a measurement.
{"subject": "Segregation of Sb in place of Si to the coincidence interface of Pnma NiSi(010) with two sheets of graphene", "series": ["Guests in place of Si at the coincidence interface of Pnma NiSi(010) with two sheets of graphene, in which the guest changes", "Sb in place of Si at the interfaces of NiSi (MnP type), in which the other material or the faces that meet changes"], "method": "Plane-wave PAW r²SCAN+rVV10, at a cutoff of 480 eV, with no spin–orbit coupling, zero-point energy or entropy. The periodic cell has 214 sites and one guest for every 1.13 nm² of the interface, 7.5 Å from its images. Its size is fixed, and its second interface, whose atoms are held, is 15.1 Å away across the NiSi. The learned potential PET-MAD proposed forms at the interface from 100 starts. r²SCAN+rVV10 relaxed 7 of those forms, mostly the likeliest to be lowest. The perfect crystal, in a cell of 96 sites, was searched likewise. Throughout, the perfect crystal included, the guest replaces one Si atom. It may prefer another sort of site, which isn't compared here. A guest beside a vacancy wasn't tried, and a large one may lie lower there. Nor was it tried on the sites of the C or inside that, where it may lie lower. Relaxations ran to 0.015 eV/Å, looser than the program's default, on 3 k-points with a Gaussian smearing of 0.25 eV. Each energy is a single point on 24 k-points, at a smearing of 0.15 eV, with a search for lower electronic states, extrapolated to no smearing. In those the program solves a few k-points and interpolates to the rest, which isn't its default, and the search's trials take a coarser mesh. The other cells' meshes are about as dense. The other methods are such single points on r²SCAN+rVV10's lowest structures, scaled to their own volume of NiSi: rev-vdW-DF2 (390 eV, lengths × 1.009) and RPBE+D4 (390 eV, lengths × 0.9953). Neighbours are an element's atoms up to 1.25 times as far as its nearest. A segregation energy is a form's energy less that of the guest's lowest form in the perfect crystal, so a negative one means that the interface binds it. Whether the guest would dissolve or precipitate isn't tested.", "known_errors": "In our tests on 6 cases at interfaces, twice the area moved the lowest segregation energy by 0.04 eV on average (8% of the mean size, and at most 0.11 eV), and the change in the work of separation by 0.07 eV on average (8% of the mean size, and at most 0.18 eV). Harder searches on other potentials found a form over 0.05 eV lower, in the bulk or at the interface, in none of 20 random cases, and on the faces in 4 of 20. None of those tests had a compound wire or SiO2. ", "lab_check": "Too few measurements could be compared to pass or fail our segregation energies at interfaces. Against the only one, a loosely measured enthalpy at Al's interface with Al₂O₃, r²SCAN bound the guest too weakly, by 57% of the measured size.", "clean_interface": {"method": "r²SCAN+rVV10", "surface_cells_of_wire_and_partner": [4, 21], "angle_between_their_shortest_lattice_vectors_deg": 12.6, "wire_strain_percent": 0, "partner_principal_strains_percent": [2.4, 1.0], "wire_thickness_A": 15.1, "partner_thickness_A": 6.9, "wire_atoms_in_a_full_layer": 16, "wire_atoms_added_at_the_interface": 2, "wires_outer_layers": [{"atoms": 18, "spacing_from_the_partners_first_layer_A": 3.51}], "pairs_across_the_interface": {"Ni-C": {"shortest_A": 3.1}, "Si-C": {"shortest_A": 3.19}}, "work_of_separation_J_m2": 0.41, "parted_face": "The faces keep the interface's own arrangement or number of atoms, so they aren't both perfect.", "work_of_adhesion_against_a_perfect_face_J_m2": 0.42, "work_of_parting_one_layer_within_the_wire_J_m2": 3.27, "found_by": "learned potentials' searches over translations and the number of the wire's formula units, with the lowest forms relaxed in r²SCAN+rVV10. The orientation and termination were chosen, and the interface was kept sharp."}, "in_the_perfect_crystal": [{"form": "in place of Si", "r²SCAN+rVV10": {"site_without_the_guest": {"neighbours": "6 Ni at a mean 2.33 Å and 4 Si at a mean 2.90 Å", "Voronoi_volume_A3": 12.3}, "guest_to_neighbours_A": {"Ni": [2.41, 2.43, 2.43, 2.48, 2.48, 2.49], "Si": [2.78, 2.78, 3.1, 3.18, 3.3, 3.3, 3.36, 3.36, 3.39, 3.4]}, "guest_Voronoi_volume_A3": 13.9, "largest_move_of_the_host_A": 0.14, "guest_Bader_charge_e": 0.38}}], "at_the_interface": [{"form": "in place of Si, 1.8 Å from the plane", "such_places_per_nm2": 0.88, "r²SCAN+rVV10": {"site_without_the_guest": {"neighbours": "4 Ni at a mean 2.29 Å and 1 Si at a mean 2.59 Å", "Voronoi_volume_A3": 18.7}, "guest_off_that_site_A": 0.53, "guest_to_neighbours_A": {"Ni": [2.53, 2.54, 2.65, 2.68], "Si": [3.0, 3.21, 3.37, 3.43, 3.73], "C": [3.25, 3.38, 3.38, 3.6, 3.62, 3.72, 3.86]}, "guest_Voronoi_volume_A3": 21.4, "largest_move_of_the_host_A": 0.13, "guest_Bader_charge_e": 0.22, "segregation_energy_eV": -2.27}}, {"form": "in place of Si, 1.8 Å from the plane (the roomiest site)", "such_places_per_nm2": 0.88, "r²SCAN+rVV10": {"site_without_the_guest": {"neighbours": "4 Ni at a mean 2.30 Å and 1 Si at a mean 2.54 Å", "Voronoi_volume_A3": 18.9}, "guest_off_that_site_A": 0.55, "guest_to_neighbours_A": {"Ni": [2.49, 2.58, 2.64, 2.7], "Si": [2.93, 3.17, 3.25, 3.44], "C": [3.29, 3.37, 3.46, 3.63, 3.73, 3.81, 3.87, 4.02]}, "guest_Voronoi_volume_A3": 21.4, "largest_move_of_the_host_A": 0.13, "guest_Bader_charge_e": 0.2, "segregation_energy_eV": -2.2}}, {"form": "in place of Si, 1.6 Å from the plane", "such_places_per_nm2": 0.88, "r²SCAN+rVV10": {"site_without_the_guest": {"neighbours": "4 Ni at a mean 2.46 Å and 3 Si at a mean 2.59 Å", "Voronoi_volume_A3": 17.1}, "guest_off_that_site_A": 0.39, "guest_to_neighbours_A": {"Si": [2.65, 2.73, 3.08, 3.23], "Ni": [2.66, 2.68, 2.71, 2.76], "C": [3.15, 3.18, 3.53, 3.6, 3.61, 3.63, 3.91]}, "guest_Voronoi_volume_A3": 20.2, "largest_move_of_the_host_A": 0.21, "guest_Bader_charge_e": 0.15, "segregation_energy_eV": -1.88}}, {"form": "in place of Si, 1.8 Å from the plane", "such_places_per_nm2": 0.88, "r²SCAN+rVV10": {"site_without_the_guest": {"neighbours": "4 Ni at a mean 2.33 Å and 2 Si at a mean 2.53 Å", "Voronoi_volume_A3": 17.3}, "guest_off_that_site_A": 0.54, "guest_to_neighbours_A": {"Ni": [2.49, 2.58, 2.64, 2.7], "Si": [2.76, 3.1, 3.16, 3.43], "C": [3.2, 3.29, 3.55, 3.64, 3.69, 3.81, 3.93, 3.99]}, "guest_Voronoi_volume_A3": 20.6, "largest_move_of_the_host_A": 0.26, "guest_Bader_charge_e": 0.17, "segregation_energy_eV": -1.88}}, {"form": "in place of Si, 1.3 Å from the plane", "such_places_per_nm2": 0.88, "r²SCAN+rVV10": {"site_without_the_guest": {"neighbours": "5 Ni at a mean 2.32 Å and 4 Si at a mean 3.02 Å", "Voronoi_volume_A3": 16.8}, "guest_off_that_site_A": 0.61, "guest_to_neighbours_A": {"Ni": [2.46, 2.54, 2.63, 2.65, 2.77], "Si": [3.11, 3.15, 3.28, 3.54, 3.54, 3.63, 3.83], "C": [3.24, 3.38, 3.4, 3.7, 3.71, 3.77, 3.86, 4.0]}, "guest_Voronoi_volume_A3": 19.8, "largest_move_of_the_host_A": 0.19, "guest_Bader_charge_e": 0.23, "segregation_energy_eV": -1.7}}, {"form": "in place of Si, 1.4 Å from the plane", "such_places_per_nm2": 0.88, "r²SCAN+rVV10": {"site_without_the_guest": {"neighbours": "3 Ni at a mean 2.36 Å, 4 Si at a mean 2.60 Å and 7 C at a mean 3.63 Å", "Voronoi_volume_A3": 16.3}, "guest_off_that_site_A": 0.43, "guest_to_neighbours_A": {"Ni": [2.56, 2.57, 2.58], "Si": [2.71, 2.75, 2.83], "C": [2.94, 3.22, 3.25, 3.28]}, "guest_Voronoi_volume_A3": 19.5, "largest_move_of_the_host_A": 0.23, "guest_Bader_charge_e": 0.17, "segregation_energy_eV": -1.66}}, {"form": "in place of Si, 3.5 Å from the plane (the tightest site)", "such_places_per_nm2": 0.88, "r²SCAN+rVV10": {"site_without_the_guest": {"neighbours": "7 Ni at a mean 2.32 Å and 5 Si at a mean 3.02 Å", "Voronoi_volume_A3": 11.5}, "guest_to_neighbours_A": {"Ni": [2.43, 2.45, 2.45, 2.46, 2.5, 2.51, 2.52], "Si": [2.8, 3.05, 3.07, 3.1, 3.14, 3.33, 3.42, 3.45]}, "guest_Voronoi_volume_A3": 13.5, "largest_move_of_the_host_A": 0.28, "guest_Bader_charge_e": 0.43, "segregation_energy_eV": 0.02}}], "lowest_form": {"segregation_energy_eV": {"r²SCAN+rVV10": -2.27, "rev-vdW-DF2": -2.13, "RPBE+D4": -2.4}, "agreement": "The methods agree on the sign. In r²SCAN+rVV10, rev-vdW-DF2 and RPBE+D4 the interface binds the guest. They span 0.27 eV, or 11% of the largest."}, "cohesion": {"method": "The cell is parted between its two materials by 13 Å of vacuum, with a dipole correction, and relaxed. The change in the work of separation is the guest's energy on the faces less that in its lowest form at the interface (Rice and Wang's measure), so a positive one strengthens it and a negative one embrittles it. This is ideal brittle parting, with no plasticity, and it matters only as far as the guest gathers there. r²SCAN+rVV10 relaxed 4 of the potential's forms on the faces. The two materials stay joined at the cell's second interface.", "lab_check": "This sort missed its lab check, of the sign of a guest's effect on adhesion. With the guest in the lowest form that counted on either face, r²SCAN (in some cases r²SCAN+rVV10) had the right sign in 12 of 13 cases where it lowers a measured adhesion, and in 6 of 11 where it raises one (3 of 11 before we found values on oxides' faces unsound, and stopped counting them). With the guest kept on the wire's face those were 9 of 13 and 9 of 11. Most of the measurements are loose, and a bare face can be far more reactive than a real one.", "with_the_guest_on_the_face_of_the_wire": {"form": "in place of Si, in the outermost plane of the face of NiSi", "r²SCAN+rVV10": {"site_without_the_guest": {"neighbours": "4 Ni at a mean 2.29 Å and 2 Si at a mean 2.92 Å"}, "guest_off_that_site_A": 0.67, "guest_to_neighbours_A": {"Ni": [2.52, 2.55, 2.72, 2.73], "Si": [3.11, 3.21, 3.45, 3.5, 3.78, 3.87]}, "largest_move_of_the_host_A": 0.11, "guest_Bader_charge_e": 0.16, "change_in_work_function_eV": -0.04, "segregation_energy_eV": -2.42}, "change_in_work_of_separation_eV_per_guest": {"r²SCAN+rVV10": -0.15, "rev-vdW-DF2": -0.12, "RPBE+D4": -0.01}, "at_this_coverage": {"r²SCAN+rVV10": {"J_m2": -0.02, "percent_of_the_clean_work": -5.2}}, "agreement": "In r²SCAN+rVV10 and rev-vdW-DF2 it lowers the work of this parting, which may not be the easiest. In RPBE+D4 the value is within 0.05 eV of zero. They span 0.14 eV, or 93% of the largest."}, "with_the_guest_on_the_face_of_the_other_material": "No form there counted, so there's no value, though that parting may be the easier one."}, "structure": {"about": "The lowest form at the interface, relaxed in r²SCAN+rVV10, in Å, from the guest outwards. The interface is normal to z.", "cell": [[5.098, 5.557, 0.0], [-10.196, 11.113, 0.0], [0.399, -1.539, 21.963]], "atoms": "Sb 0.00 0.00 0.00; Ni 1.72 -1.76 -0.59; Ni -0.84 -2.29 -0.70; Ni -1.05 1.15 -2.14; Ni 1.57 0.46 -2.12; Si -1.89 -0.97 -2.12; Si 2.49 1.95 -0.53; C 0.62 -0.56 3.14; Ni 3.27 -0.02 -0.07; Si -2.70 1.94 -0.54; C -0.76 -1.01 3.13; C 0.94 0.85 3.13; Si 0.65 2.61 -2.13; Ni -0.92 3.25 -0.63; C -1.81 -0.03 3.12; C -0.11 1.82 3.12; C -1.48 1.38 3.12; Si 0.73 -2.95 -2.16; Si -0.05 -0.12 -3.76; C 1.67 -1.54 3.12; Ni -3.50 -1.58 -0.66; Si 3.26 -1.07 -2.16; C -1.08 -2.42 3.11; C 2.32 1.29 3.11; Ni -3.62 0.54 -2.06; Ni 1.64 -1.63 -3.82; C -3.18 -0.48 3.10; C 0.21 3.23 3.10; C 3.05 -1.09 3.10; C 1.35 -2.95 3.11; Ni -0.93 -2.31 -3.75; Si 2.55 -3.78 -0.43; C 3.37 0.32 3.09; C -0.03 -3.39 3.10; C -2.54 2.35 3.10; Ni 4.14 1.12 -2.12; Si 2.52 1.70 -3.76; C -2.46 -2.86 3.10; Si -2.64 1.71 -3.78; Ni 4.33 -2.32 -0.58; C -3.51 -1.89 3.10; Ni -0.94 3.21 -3.83; C -4.24 0.49 3.09; C -0.84 4.20 3.10; C -3.91 1.90 3.09; C -2.21 3.76 3.10; Si -1.90 4.50 -2.21; Ni -3.40 4.13 -0.52; Si -0.18 5.39 -0.46; C 4.10 -2.07 3.11; C 2.40 -3.92 3.11; Ni -1.01 1.12 -5.46; Ni 1.61 3.92 -3.76; Si -4.53 2.75 -2.06; Ni 1.53 0.46 -5.47; C -0.35 -4.80 3.10; Ni 1.54 -5.08 -2.27; Si 0.32 -5.80 -0.40; Si -1.87 -1.08 -5.43; Si 2.50 -3.83 -3.87; C 3.78 -3.47 3.11; Si 0.68 2.64 -5.44; Ni 4.17 -2.34 -3.86; Si 0.65 -2.91 -5.46; Si 5.03 -0.14 -3.81; C -0.51 5.61 3.10; Ni 4.05 -4.53 -2.15; Si 3.21 -1.05 -5.49; C -0.49 0.42 6.42; C 0.57 -0.55 6.41; Ni -3.51 3.88 -3.84; Ni 2.58 -5.96 -0.13; C 5.47 -1.62 3.13; C 2.08 -5.33 3.12; C -4.96 2.88 3.10; C -3.26 4.73 3.11; Ni -3.56 0.43 -5.46; C 0.70 -5.77 3.12; Si -0.06 5.42 -3.81; C -0.16 1.83 6.42; C -1.86 -0.02 6.41; C 1.94 -0.11 6.42; C 0.24 -1.96 6.41; Si 5.73 -3.00 -2.24; Si -2.40 6.42 -0.25; C 1.21 2.27 6.42; Ni 4.07 1.13 -5.48; C -2.19 -1.43 6.41; C 2.26 1.30 6.42; C -1.13 -2.41 6.41; C -4.64 4.28 3.11; Ni -6.37 3.08 -0.63; Si 6.66 -2.47 -0.04; C -1.22 2.80 6.42; C -2.92 0.95 6.42; Si -0.07 -0.15 -7.12; Ni -1.06 6.69 -2.22; C 2.99 -1.08 6.43; C 1.29 -2.93 6.43; C 4.83 -4.45 3.12; C -2.59 2.36 6.43; Si -1.90 4.47 -5.48; Ni -3.65 5.95 -2.21; C 2.67 -2.49 6.44; C -1.57 6.58 3.11; Si -5.35 5.17 -0.50; C -6.34 2.43 3.11; C -2.94 6.14 3.12; Ni 1.61 -1.65 -7.14; Si -4.44 2.60 -5.49; Ni -0.93 -2.33 -7.12; C -3.56 -1.88 6.42; C -1.46 -3.82 6.42; Ni 1.51 -5.12 -5.52; C 6.53 -2.59 3.13; C 3.13 -6.30 3.12; Si 3.06 -6.73 -2.26; C -0.89 4.21 6.42; C -4.29 0.51 6.42; Si 2.48 1.72 -7.13; Si -2.61 1.69 -7.13; C 4.37 -0.64 6.45; C 0.97 -4.34 6.44; Ni -6.06 3.17 -3.87; Ni -0.93 3.20 -7.12; Ni 6.68 -1.69 -3.90; C 0.48 4.65 6.42; C 6.20 -4.01 3.13; C 4.50 -5.86 3.12; C -0.41 -4.79 6.43; C -3.64 3.33 6.44; Ni 4.06 -4.46 -5.52; C 3.72 -3.46 6.46; Ni 1.63 3.89 -7.11; Si -5.21 5.37 -3.84; Si 2.46 -3.83 -7.15; C -5.34 1.48 6.43; C -1.94 5.18 6.44; Si 5.74 -2.97 -5.52; C 5.42 -1.61 6.46; Ni 4.15 -2.34 -7.15; C 2.02 -5.32 6.45; Si -2.66 7.22 -3.85; C -5.02 2.89 6.44; C -3.32 4.74 6.45; Ni -1.03 6.66 -5.50; Si 5.01 -0.16 -7.14; C 5.10 -3.02 6.46; C 3.40 -4.87 6.46; C 2.81 -7.71 3.13; Ni -3.48 3.87 -7.15; Ni -3.59 5.96 -5.52; Ni -1.01 1.12 -8.77; Ni 1.52 0.44 -8.77; Si -0.06 5.38 -7.13; Si -1.88 -1.08 -8.80; Si 3.19 -6.64 -5.51; Si 0.67 2.63 -8.80; Si 0.65 -2.93 -8.81; C -1.62 6.59 6.44; Si 3.20 -1.07 -8.82; C 1.70 -6.73 6.46; Ni -3.56 0.42 -8.78; C -6.07 3.86 6.45; C -4.37 5.71 6.45; Ni 4.07 1.12 -8.78; C 6.15 -3.99 6.46; C 4.45 -5.85 6.46; Ni -6.04 3.19 -7.16; Ni 6.70 -1.67 -7.16; Ni -0.64 -0.43 9.95; Si 1.09 1.02 9.88; Si -1.88 4.47 -8.81; Si -4.43 2.60 -8.81; Ni 1.90 -1.10 9.96; Ni 1.52 -5.13 -8.78; C -2.67 7.56 6.46; Si -1.46 -2.55 9.88; Si -5.18 5.37 -7.17; C 2.75 -7.70 6.46; Si -1.47 3.00 9.89; Si -0.06 -0.15 -10.47; Ni -3.19 -1.12 9.96; Si -2.63 7.25 -7.16; Ni 4.07 -4.45 -8.79; Ni 1.60 -1.67 -10.46; Si -4.01 1.00 9.89; Ni -0.94 -2.33 -10.46; Si 3.62 -2.55 9.89; Si 2.49 1.70 -10.47; Ni 4.45 -0.43 9.96; Si -2.59 1.68 -10.47; Si 1.08 -4.54 9.88; Si 5.75 -2.95 -8.82; Ni -0.94 3.21 -10.46; Ni -1.02 6.66 -8.78; Ni -3.57 5.97 -8.79; Ni -0.64 5.11 9.97; Ni 1.62 3.88 -10.46; Ni -3.20 4.44 9.96; Si 2.48 -3.86 -10.47; Ni 4.15 -2.34 -10.46; Si 3.20 -6.64 -8.82; Si 5.04 -0.15 -10.47; Ni -3.49 3.87 -10.46; Si -0.05 5.39 -10.47; Ni 1.89 -6.66 9.96; Si -6.57 3.01 9.90; Ni 4.45 -5.99 9.97; Ni -6.04 3.21 -10.46; Si 6.17 -4.56 9.90; Ni 6.70 -1.68 -10.46; Si -5.15 5.39 -10.47; Si -2.60 7.25 -10.47"}, "run_times": ["r²SCAN+rVV10 stresses of the perfect crystal, for its lattice, in the DFT code (8 atoms): 113 s on 16 vCPUs (AMD EPYC).", "relaxations with the learned potential PET-MAD, which propose the guest's sites, 3 runs (96 to 214 atoms): 71 to 1,064 s each on 16 vCPUs (AMD EPYC, Intel Xeon).", "r²SCAN+rVV10 relaxation, 11 runs (96 to 214 atoms): 108 to 1,432 s each on 8 vCPUs (AMD EPYC, Intel Xeon).", "r²SCAN+rVV10 single point, with a search for lower electronic states, in the DFT code, 2 runs (96 atoms): 474 to 674 s each on 8 vCPUs (AMD EPYC).", "rev-vdW-DF2 stresses of the perfect crystal, for its lattice, in the DFT code (8 atoms): 86 s on 16 vCPUs (AMD EPYC).", "rev-vdW-DF2 single point, with a search for lower electronic states, in the DFT code, 2 runs (96 atoms): 192 to 314 s each on 8 vCPUs (AMD EPYC).", "RPBE+D4 stresses of the perfect crystal, for its lattice, in the DFT code (8 atoms): 76 s on 16 vCPUs (AMD EPYC).", "RPBE+D4 single point, with a search for lower electronic states, in the DFT code, 2 runs (96 atoms): 188 to 195 s each on 8 vCPUs (AMD EPYC).", "r²SCAN+rVV10 single point, with a search for lower electronic states, in the DFT code, 8 runs (214 atoms): 714 to 2,177 s each on 16 vCPUs (AMD EPYC, Intel Xeon, Intel Xeon 6975P-C).", "rev-vdW-DF2 single point, with a search for lower electronic states, in the DFT code, 2 runs (214 atoms): 30 to 32 s each on one H100.", "rev-vdW-DF2 single point, with a search for lower electronic states, in the DFT code, 2 runs (214 atoms): 20 to 29 s each on one H200.", "RPBE+D4 single point, with a search for lower electronic states, in the DFT code, 2 runs (214 atoms): 25 to 30 s each on one H100.", "RPBE+D4 single point, with a search for lower electronic states, in the DFT code, 2 runs (214 atoms): 21 to 37 s each on one H200.", "r²SCAN+rVV10 relaxation (214 atoms): 27 s on one H200.", "r²SCAN+rVV10 relaxation, 3 runs (214 atoms): 556 to 1,276 s each on 16 vCPUs (AMD EPYC 9755, Intel Xeon 6975P-C).", "r²SCAN+rVV10 relaxation, 2 runs (214 atoms): 36 to 47 s each on one H100.", "r²SCAN+rVV10 single point, with a search for lower electronic states, in the DFT code (214 atoms): 59 s on one H200.", "r²SCAN+rVV10 single point, with a search for lower electronic states, in the DFT code, 2 runs (214 atoms): 73 to 80 s each on one H100."]}